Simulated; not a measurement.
{"subject": "A step of wet etching: the Ge–Ge bond of GeHF₂–GeH₃, attacked in water by HF₂⁻, with 3 further water molecules", "context": "The cluster is a free molecule that stands for one site of germanium, with no lattice to hold it. The etchant is met in buffered and dilute HF. Clusters and etchants are crossed systematically, so this needn't be a workable etch, and one step's rate isn't a film's etch rate.", "cluster_smiles": "[F][GeH:1]([F])[GeH3:2]", "etchant_smiles": "[F-:3].F", "numbered_atoms": "1 is the centre, 2 leaves it, and 3 or an atom like it attacks. Protons on N, O, S and halogens are free to move, so the names are of the starting forms.", "total_charge": -1, "method": {"search": "A learned potential (OrbMol-v2), with a correction for the solvent that we fitted to DFT, searched at random for the complexes, intermediates and saddles, with protons passing directly or by way of the other molecules. It kept only paths on which the named etchant breaks the named bond, though a water may bind the centre too, and which leave the cluster's other bonds whole. So an attack by another of the molecules, on another bond or on a capping group may be faster. Most of that search ran on a quicker network that we taught to copy the potential, which then refined the lowest. All structures are closed shells, so no path by way of radicals, or of the solid's own electrons and holes, was searched.", "structures_and_vibrations": "B3LYP-D4 in PySCF, in a C-PCM continuum of water with SMD's radii (but at least 2 Å for metals), then converged the lowest candidates, followed each saddle downhill to both its ends by relaxations in short steps, and gave the vibrations, by differences of its forces. Its basis is def2-SVP on H to F, and def2-TZVP on heavier atoms without the main groups' f functions, with diffuse functions on N, chalcogens and halogens. Every structure, vibration and energy here is from DFT or beyond. ", "energies": "Final energies are single points by PySCF, in the def2-TZVPD basis with density fitting, in SMD's continuum of water at 25 °C, with SMD18's radii for Br and I and at least 2 Å for each metal. Elements past Kr have def2's scalar-relativistic core potentials, and there is no other relativity, no spin–orbit coupling and no counterpoise correction. The second continuum is C-PCM, with 1.2 times the van der Waals radii (1.32 Å for H, and at least 2.4 Å for metals) and no surface tensions. The values in a vacuum are on the same structures. There most ions with two or more negative charges don't bind their last electrons, which only the basis holds in. CCSD(T) is a composite estimate of its basis limit in a vacuum, with ωB97M-V's solvation energy added: Hartree–Fock in quadruple zeta, MP2's correlation extrapolated from triple and quadruple zeta (both by PySCF), and Psi4's DLPNO-CCSD(T) less its local MP2 in triple zeta, with its normal cut-offs, but for a tight one on pairs and looser ones on triples. The bases are jun-cc-pV(n+d)Z for H, B to F and Al to Cl, cc-pwCVnZ for the d block, and aug-cc-pwCVnZ less its highest diffuse shell for the heavier p block, with core potentials from Cu on. The d block's outer cores and the heavier p block's d shells are correlated, and other cores are frozen. On 14 small reactions of ours, the local approximation was 0.014 eV (0.6% of their mean size) from canonical CCSD(T) on average, and at most 0.04 eV (3%), and bound every complex a little too weakly.", "charges_and_bond_orders": "Charges, Wiberg's bond orders (both in intrinsic atomic orbitals) and frontier levels are ωB97M-V's in SMD. Atoms are numbered by their lines in that point's own structure, and angles are in degrees.", "free_energies": "A free energy adds to each method's energy the zero-point and thermal terms of a rigid rotor and harmonic oscillator, with Grimme's free-rotor entropy for soft modes, at 1 mol/L. Each state is the lowest arrangement that was found for it, with no symmetry number or entropy of conformers, so values are for one bond. Changes of conformer and of hydrogen bonds, the moves of protons away from an intermediate's centre or within the reactants' and products' complexes, and a metal's uptake of water are all taken to be fast.", "barriers_and_rates": "The barrier is the largest rise in free energy along the path, from the separate reactants, their complex, or any intermediate that is reached before that rise's top. B3LYP-D4, with estimated thermal terms, judges which minima off the path are so reached. But where such a minimum seemed deep enough to raise the barrier, and its way in lay within about 30 kJ/mol of that top, ωB97M-V at 25 °C settles it for all methods. Every method's barrier is along the path that is lowest by ωB97M-V, which needn't be its own lowest. Rates are Eyring's, with no tunnelling or recrossing. The continuum is that of pure water at 25 °C at every temperature, which is a rough stand-in for a hot or concentrated bath, and its own entropy is counted in the energy. Bringing molecules together costs a gas's entropy here, so a barrier from the separate reactants probably grows too fast with temperature, by roughly 15 kJ/mol in 100 K, and these rates give no reliable activation energy."}, "known_errors": "These calculations missed their check against measurements, in every method. On 31 measured rates of molecules in water, ωB97M-V's barriers are 13 kJ/mol (17%) off on average, which is over a hundredfold in rate. It orders 49 of 53 clearly different pairs of molecules' rates rightly, but its differences are about as far off as the measured ones are large. Against 19 etch rates of Si, Ge and their compounds, each taken as one site's barrier, it's 27 kJ/mol (30%) off, and orders only 16 of 21 clear pairs rightly, so it doesn't predict selectivities. Its 22 activation energies are 30 kJ/mol (51%) too low on average. No molecule tested an oxidation, fluoride's attack on Si, or any bond of Si or Ge but Si–O, and nothing tested HfO₂, ZrO₂, a low-k film or any III–V compound but AlN. For bonds of Ge, ωB97M-V rightly makes SiGe slower than Si in TMAH, but with a barrier 40 kJ/mol (46%) too high. That of Ge in H₂O₂ is 57 (83%) too high, which wrongly makes it slower than Si there, though it really etches far faster. In our own tests, three new searches in place of the one, with an earlier and less thorough way of following them up, moved 102 barriers by 4 kJ/mol (6%) on average, 13 of them by over 10, and by at most 26. Converging and vibrating the structures again in a triple-zeta basis on every atom moved 21 smaller cases' barriers by 1.2 kJ/mol (1.4%) on average, and by at most 4. The forces leave out the grid's response. Adding it, on a finer grid, moved 34 structures' free energies by 0.3 kJ/mol on average (0.4% of a typical barrier), and by at most 3.", "separate_reactants": {"about": "The zero of every level is the cluster alone at 1 mol/L, and the etchant together with its waters at 1 mol/L, each in the continuum. The etchant's waters are arranged as in a further search, for forms with fewer hydrogen bonds, whose softer vibrations lower the free energy. ", "cluster": {"centre": "Ge2", "centre's_charge": 1.17, "centre's_neighbours": [{"atoms": "Ge2–Ge4", "group": "GeH₃, which leaves", "length_ang": 2.443, "bond_order": 0.94, "charge": 0.31}, {"atoms": "Ge2–F1", "group": "F", "length_ang": 1.795, "bond_order": 0.61, "charge": -0.6, "hydrogen_bonds_accepted": 0, "angle_from_the_leaving_atom": 109}, {"atoms": "Ge2–F3", "group": "F", "length_ang": 1.794, "bond_order": 0.61, "charge": -0.6, "hydrogen_bonds_accepted": 0, "angle_from_the_leaving_atom": 109}, {"atoms": "Ge2–H5", "group": "H", "length_ang": 1.536, "bond_order": 0.91, "charge": -0.09, "angle_from_the_leaving_atom": 128}], "highest_filled_eV": -10.334, "lowest_empty_eV": 1.119}, "etchant_with_its_waters": {"molecules": "HF₂⁻ + 3 H₂O", "highest_filled_eV": -11.33, "imaginary_modes_counted_as_real_per_cm": ["52i"]}}, "mechanism": "associative: the centre takes a new group, and the bond breaks afterwards", "lowest_path_found": [{"point": "the reactants' complex", "molecules": "Ge₂H₄F₂ + HF₂⁻ + 3 H₂O", "free_energy_at_25_C_kJ_per_mol": {"ωB97M-V": 29.6, "PBE0-D3(BJ)": 35.7, "r²SCAN-D4": 26.1, "LC-ωPBE-D3(BJ)": 37.1, "ωB97M-V in C-PCM": 19.4}, "energy_without_thermal_terms_by_ωB97M-V_kJ_per_mol": -38.7, "centre": "Ge2", "centre's_charge": 1.11, "centre's_neighbours": [{"atoms": "Ge2–Ge4", "group": "GeH₃, which leaves", "length_ang": 2.43, "bond_order": 0.94, "charge": 0.3}, {"atoms": "Ge2–F1", "group": "F", "length_ang": 1.837, "bond_order": 0.54, "charge": -0.6, "hydrogen_bonds_accepted": 1, "angle_from_the_leaving_atom": 104}, {"atoms": "Ge2–F3", "group": "F", "length_ang": 1.817, "bond_order": 0.57, "charge": -0.62, "hydrogen_bonds_accepted": 0, "angle_from_the_leaving_atom": 107}, {"atoms": "Ge2–H10", "group": "H", "length_ang": 1.524, "bond_order": 0.91, "charge": -0.09, "angle_from_the_leaving_atom": 139}]}, {"point": "held point 1", "what": "No lower saddle was found for this part, in which Ge2–F6 forms and H14 moves from F6 to F5. In its place this is the structure relaxed with Ge2–F6 held apart, from which DFT falls to the bonded side when it's let go.", "force_left_on_that_bond_eV_per_ang": 0.08, "free_energy_at_25_C_kJ_per_mol": {"ωB97M-V": 36.6, "PBE0-D3(BJ)": 37.9, "r²SCAN-D4": 31.7, "LC-ωPBE-D3(BJ)": 40.8, "ωB97M-V in C-PCM": 37.8}, "energy_without_thermal_terms_by_ωB97M-V_kJ_per_mol": -28.4, "centre": "Ge2", "centre's_charge": 1.15, "centre's_neighbours": [{"atoms": "Ge2–Ge4", "group": "GeH₃, which leaves", "length_ang": 2.442, "bond_order": 0.94, "charge": 0.3}, {"atoms": "Ge2–F1", "group": "F", "length_ang": 1.805, "bond_order": 0.59, "charge": -0.58, "hydrogen_bonds_accepted": 1, "angle_from_the_leaving_atom": 109}, {"atoms": "Ge2–F3", "group": "F", "length_ang": 1.797, "bond_order": 0.61, "charge": -0.6, "hydrogen_bonds_accepted": 0, "angle_from_the_leaving_atom": 108}, {"atoms": "Ge2–F6", "group": "FH", "length_ang": 3.367, "bond_order": 0, "charge": -0.6, "hydrogen_bonds_accepted": 1, "angle_from_the_leaving_atom": 89}, {"atoms": "Ge2–H10", "group": "H", "length_ang": 1.533, "bond_order": 0.91, "charge": -0.08, "angle_from_the_leaving_atom": 130}]}, {"point": "intermediate 1", "what": "an adduct", "molecules": "Ge₂H₄F₃⁻ + HF + 3 H₂O", "free_energy_at_25_C_kJ_per_mol": {"ωB97M-V": 21.0, "PBE0-D3(BJ)": 23.2, "r²SCAN-D4": 11.6, "LC-ωPBE-D3(BJ)": 27.7, "ωB97M-V in C-PCM": 12.1}, "energy_without_thermal_terms_by_ωB97M-V_kJ_per_mol": -55.9, "centre": "Ge2", "centre's_charge": 1.14, "centre's_neighbours": [{"atoms": "Ge2–Ge4", "group": "GeH₃, which leaves", "length_ang": 2.438, "bond_order": 0.94, "charge": 0.25}, {"atoms": "Ge2–F1", "group": "F", "length_ang": 1.937, "bond_order": 0.42, "charge": -0.65, "hydrogen_bonds_accepted": 1, "angle_from_the_leaving_atom": 93}, {"atoms": "Ge2–F3", "group": "F", "length_ang": 1.959, "bond_order": 0.4, "charge": -0.65, "hydrogen_bonds_accepted": 1, "angle_from_the_leaving_atom": 91}, {"atoms": "Ge2–F6", "group": "F", "length_ang": 1.829, "bond_order": 0.55, "charge": -0.57, "hydrogen_bonds_accepted": 1, "angle_from_the_leaving_atom": 119}, {"atoms": "Ge2–H10", "group": "H", "length_ang": 1.533, "bond_order": 0.91, "charge": -0.11, "angle_from_the_leaving_atom": 132}]}, {"point": "saddle 1", "what": "Between the two ends of its descents, Ge2–F6 forms, H18 moves from F6 to O9 and H19 moves from O9 to O7.", "unstable_mode_per_cm": "484i", "that_mode_mostly_changes": ["O9–H19", "O7–H19"], "free_energy_at_25_C_kJ_per_mol": {"ωB97M-V": 68.0, "PBE0-D3(BJ)": 68.0, "r²SCAN-D4": 48.7, "LC-ωPBE-D3(BJ)": 73.3, "ωB97M-V in C-PCM": 60.6}, "energy_without_thermal_terms_by_ωB97M-V_kJ_per_mol": -2.5, "note": "By ωB97M-V, with the thermal terms, it lies under a neighbouring minimum, and so is no barrier from that side.", "centre": "Ge2", "centre's_charge": 1.18, "centre's_neighbours": [{"atoms": "Ge2–Ge4", "group": "GeH₃, which leaves", "length_ang": 2.441, "bond_order": 0.9, "charge": 0.22}, {"atoms": "Ge2–F1", "group": "F", "length_ang": 1.91, "bond_order": 0.44, "charge": -0.69, "hydrogen_bonds_accepted": 0, "angle_from_the_leaving_atom": 94}, {"atoms": "Ge2–F3", "group": "F", "length_ang": 2.048, "bond_order": 0.32, "charge": -0.67, "hydrogen_bonds_accepted": 1, "angle_from_the_leaving_atom": 87}, {"atoms": "Ge2–F5", "group": "F", "length_ang": 1.914, "bond_order": 0.44, "charge": -0.69, "hydrogen_bonds_accepted": 0, "angle_from_the_leaving_atom": 95}, {"atoms": "Ge2–F6", "group": "F", "length_ang": 2.078, "bond_order": 0.3, "charge": -0.65, "hydrogen_bonds_accepted": 1, "angle_from_the_leaving_atom": 88}, {"atoms": "Ge2–H10", "group": "H", "length_ang": 1.538, "bond_order": 0.86, "charge": -0.16, "angle_from_the_leaving_atom": 170}], "other_changing_bonds": [{"atoms": "F6–H18", "length_ang": 1.457, "bond_order": 0.18}, {"atoms": "O7–H19", "length_ang": 1.173, "bond_order": 0.45}, {"atoms": "O9–H18", "length_ang": 1.026, "bond_order": 0.65}, {"atoms": "O9–H19", "length_ang": 1.246, "bond_order": 0.39}]}, {"point": "intermediate 2", "what": "an adduct", "molecules": "Ge₂H₄F₄²⁻ + H₃O⁺ + 2 H₂O", "free_energy_at_25_C_kJ_per_mol": {"ωB97M-V": 70.3, "PBE0-D3(BJ)": 71.0, "r²SCAN-D4": 52.6, "LC-ωPBE-D3(BJ)": 75.9, "ωB97M-V in C-PCM": 63.9}, "energy_without_thermal_terms_by_ωB97M-V_kJ_per_mol": -5.6, "centre": "Ge2", "centre's_charge": 1.18, "centre's_neighbours": [{"atoms": "Ge2–Ge4", "group": "GeH₃, which leaves", "length_ang": 2.446, "bond_order": 0.9, "charge": 0.21}, {"atoms": "Ge2–F1", "group": "F", "length_ang": 1.919, "bond_order": 0.43, "charge": -0.69, "hydrogen_bonds_accepted": 0, "angle_from_the_leaving_atom": 93}, {"atoms": "Ge2–F3", "group": "F", "length_ang": 2.025, "bond_order": 0.34, "charge": -0.65, "hydrogen_bonds_accepted": 1, "angle_from_the_leaving_atom": 91}, {"atoms": "Ge2–F5", "group": "F", "length_ang": 2.046, "bond_order": 0.33, "charge": -0.66, "hydrogen_bonds_accepted": 1, "angle_from_the_leaving_atom": 89}, {"atoms": "Ge2–F6", "group": "F", "length_ang": 1.928, "bond_order": 0.42, "charge": -0.69, "hydrogen_bonds_accepted": 0, "angle_from_the_leaving_atom": 91}, {"atoms": "Ge2–H10", "group": "H", "length_ang": 1.539, "bond_order": 0.86, "charge": -0.17, "angle_from_the_leaving_atom": 175}]}, {"point": "saddle 2", "what": "Between the two ends of its descents, Ge2–Ge4 breaks.", "unstable_mode_per_cm": "112i", "that_mode_mostly_changes": ["Ge2–Ge4"], "free_energy_at_25_C_kJ_per_mol": {"ωB97M-V": 143.5, "PBE0-D3(BJ)": 144.4, "r²SCAN-D4": 121.4, "LC-ωPBE-D3(BJ)": 164.0, "ωB97M-V in C-PCM": 132.5}, "energy_without_thermal_terms_by_ωB97M-V_kJ_per_mol": 67.6, "centre": "Ge2", "centre's_charge": 1.56, "centre's_neighbours": [{"atoms": "Ge2–Ge4", "group": "GeH₃, which leaves", "length_ang": 3.271, "bond_order": 0.2, "charge": -0.32}, {"atoms": "Ge2–F1", "group": "F", "length_ang": 1.797, "bond_order": 0.57, "charge": -0.61, "hydrogen_bonds_accepted": 0, "angle_from_the_leaving_atom": 170}, {"atoms": "Ge2–F3", "group": "F", "length_ang": 1.84, "bond_order": 0.51, "charge": -0.64, "hydrogen_bonds_accepted": 0, "angle_from_the_leaving_atom": 77}, {"atoms": "Ge2–F5", "group": "F", "length_ang": 1.919, "bond_order": 0.43, "charge": -0.61, "hydrogen_bonds_accepted": 1, "angle_from_the_leaving_atom": 98}, {"atoms": "Ge2–F6", "group": "F", "length_ang": 1.814, "bond_order": 0.55, "charge": -0.57, "hydrogen_bonds_accepted": 1, "angle_from_the_leaving_atom": 80}, {"atoms": "Ge2–H10", "group": "H", "length_ang": 1.524, "bond_order": 0.85, "charge": -0.12, "angle_from_the_leaving_atom": 77}]}, {"point": "intermediate 3", "what": "an intermediate with the bond broken and a new group on the centre", "molecules": "GeHF₄⁻ + GeH₃⁻ + H₃O⁺ + 2 H₂O", "free_energy_at_25_C_kJ_per_mol": {"ωB97M-V": 117.4, "PBE0-D3(BJ)": 117.9, "r²SCAN-D4": 99.3, "LC-ωPBE-D3(BJ)": 135.0, "ωB97M-V in C-PCM": 104.2}, "energy_without_thermal_terms_by_ωB97M-V_kJ_per_mol": 49.9, "centre": "Ge2", "centre's_charge": 1.64, "centre's_neighbours": [{"atoms": "Ge2–Ge4", "group": "GeH₃, which leaves", "length_ang": 4.253, "bond_order": 0, "charge": -0.33}, {"atoms": "Ge2–F1", "group": "F", "length_ang": 1.778, "bond_order": 0.61, "charge": -0.59, "hydrogen_bonds_accepted": 0, "angle_from_the_leaving_atom": 156}, {"atoms": "Ge2–F3", "group": "F", "length_ang": 1.841, "bond_order": 0.52, "charge": -0.65, "hydrogen_bonds_accepted": 0, "angle_from_the_leaving_atom": 80}, {"atoms": "Ge2–F5", "group": "F", "length_ang": 1.885, "bond_order": 0.46, "charge": -0.62, "hydrogen_bonds_accepted": 1, "angle_from_the_leaving_atom": 106}, {"atoms": "Ge2–F6", "group": "F", "length_ang": 1.796, "bond_order": 0.57, "charge": -0.57, "hydrogen_bonds_accepted": 1, "angle_from_the_leaving_atom": 91}, {"atoms": "Ge2–H10", "group": "H", "length_ang": 1.519, "bond_order": 0.86, "charge": -0.11, "angle_from_the_leaving_atom": 37}]}, {"point": "saddle 3", "what": "Between the two ends of its descents, H14 moves from O9 to O7 and H17 moves from O7 to Ge4.", "unstable_mode_per_cm": "180i", "that_mode_mostly_changes": ["O9–H14", "O7–H14", "Ge4–H17"], "free_energy_at_25_C_kJ_per_mol": {"ωB97M-V": 124.7, "PBE0-D3(BJ)": 123.2, "r²SCAN-D4": 103.3, "LC-ωPBE-D3(BJ)": 142.0, "ωB97M-V in C-PCM": 116.1}, "energy_without_thermal_terms_by_ωB97M-V_kJ_per_mol": 57.6, "centre": "Ge2", "centre's_charge": 1.64, "centre's_neighbours": [{"atoms": "Ge2–Ge4", "group": "GeH₃, which leaves", "length_ang": 4.388, "bond_order": 0, "charge": -0.31}, {"atoms": "Ge2–F1", "group": "F", "length_ang": 1.843, "bond_order": 0.52, "charge": -0.65, "hydrogen_bonds_accepted": 0, "angle_from_the_leaving_atom": 82}, {"atoms": "Ge2–F3", "group": "F", "length_ang": 1.794, "bond_order": 0.58, "charge": -0.57, "hydrogen_bonds_accepted": 1, "angle_from_the_leaving_atom": 94}, {"atoms": "Ge2–F5", "group": "F", "length_ang": 1.889, "bond_order": 0.46, "charge": -0.62, "hydrogen_bonds_accepted": 1, "angle_from_the_leaving_atom": 104}, {"atoms": "Ge2–F6", "group": "F", "length_ang": 1.778, "bond_order": 0.61, "charge": -0.59, "hydrogen_bonds_accepted": 0, "angle_from_the_leaving_atom": 153}, {"atoms": "Ge2–H10", "group": "H", "length_ang": 1.52, "bond_order": 0.86, "charge": -0.12, "angle_from_the_leaving_atom": 32}], "other_changing_bonds": [{"atoms": "Ge4–H17", "length_ang": 2.123, "bond_order": 0.28}, {"atoms": "O7–H14", "length_ang": 1.12, "bond_order": 0.52}, {"atoms": "O7–H17", "length_ang": 1.063, "bond_order": 0.6}, {"atoms": "O9–H14", "length_ang": 1.325, "bond_order": 0.32}]}, {"point": "the products' complex", "molecules": "GeH₂OF₃⁻ + GeH₄ + HF + 2 H₂O", "free_energy_at_25_C_kJ_per_mol": {"ωB97M-V": 6.0, "PBE0-D3(BJ)": 18.9, "r²SCAN-D4": -1.4, "LC-ωPBE-D3(BJ)": 11.9, "ωB97M-V in C-PCM": -11.8}, "energy_without_thermal_terms_by_ωB97M-V_kJ_per_mol": -58.6, "centre": "Ge2", "centre's_charge": 1.59, "centre's_neighbours": [{"atoms": "Ge2–Ge4", "group": "GeH₄, which leaves", "length_ang": 4.497, "bond_order": 0, "charge": 0.38}, {"atoms": "Ge2–F1", "group": "F", "length_ang": 1.868, "bond_order": 0.48, "charge": -0.66, "hydrogen_bonds_accepted": 0}, {"atoms": "Ge2–F3", "group": "F", "length_ang": 1.896, "bond_order": 0.45, "charge": -0.63, "hydrogen_bonds_accepted": 1}, {"atoms": "Ge2–F6", "group": "F", "length_ang": 1.79, "bond_order": 0.59, "charge": -0.6, "hydrogen_bonds_accepted": 0}, {"atoms": "Ge2–O9", "group": "OH", "length_ang": 1.806, "bond_order": 0.72, "charge": -0.83, "hydrogen_bonds_accepted": 1}, {"atoms": "Ge2–H10", "group": "H", "length_ang": 1.523, "bond_order": 0.87, "charge": -0.12}]}], "barrier": {"at_25_C_kJ_per_mol": {"ωB97M-V": 143.5, "PBE0-D3(BJ)": 144.4, "r²SCAN-D4": 121.4, "LC-ωPBE-D3(BJ)": 164.0, "ωB97M-V in C-PCM": 132.5}, "range_over_the_methods_kJ_per_mol": 42.6, "that_range_as_percent_of_ωB97M-V's_barrier": 30, "by_ωB97M-V_it_runs": "from the separate reactants to saddle 2", "its_parts_by_ωB97M-V_kJ_per_mol": {"energy_in_a_vacuum": 30.6, "the_continuum": 37.0, "zero_point_energy": 10.5, "thermal_enthalpy": -6.9, "minus_T_times_entropy": 72.4}, "the_same_rise_by_the_structures'_B3LYP-D4_kJ_per_mol": 171.5}, "rates": [{"celsius": 25, "barrier_by_ωB97M-V_kJ_per_mol": 143.5, "log10_of_the_rate_per_second_with_1_mol_per_L_of_etchant": {"ωB97M-V": -12.3, "PBE0-D3(BJ)": -12.5, "r²SCAN-D4": -8.5, "LC-ωPBE-D3(BJ)": -15.9, "ωB97M-V in C-PCM": -10.4}, "log10_of_the_dilute_rate_constant_from_the_separate_reactants_by_ωB97M-V_L_per_mol_s": -12.3}, {"celsius": 80, "barrier_by_ωB97M-V_kJ_per_mol": 156.0, "log10_of_the_rate_per_second_with_1_mol_per_L_of_etchant": {"ωB97M-V": -10.2, "PBE0-D3(BJ)": -10.3, "r²SCAN-D4": -6.9, "LC-ωPBE-D3(BJ)": -13.2, "ωB97M-V in C-PCM": -8.6}}], "another_path": {"mechanism": "associative: the centre takes a new group, and the bond breaks afterwards", "points": ["the reactants' complex", "held point 1", "intermediate 1", {"point": "saddle 4", "what": "Between the two ends of its descents, Ge2–F6 forms, Ge2–Ge4 breaks, H19 moves from O7 to O9 and H20 moves from F6 to O7.", "unstable_mode_per_cm": "62i", "that_mode_mostly_changes": ["Ge2–Ge4"], "free_energy_at_25_C_kJ_per_mol": {"ωB97M-V": 145.1, "PBE0-D3(BJ)": 149.5, "r²SCAN-D4": 127.9, "LC-ωPBE-D3(BJ)": 171.4, "ωB97M-V in C-PCM": 143.2}, "energy_without_thermal_terms_by_ωB97M-V_kJ_per_mol": 65.5, "centre": "Ge2", "centre's_charge": 1.59, "centre's_neighbours": [{"atoms": "Ge2–Ge4", "group": "GeH₃, which leaves", "length_ang": 3.557, "bond_order": 0.12, "charge": -0.35}, {"atoms": "Ge2–F1", "group": "F", "length_ang": 1.787, "bond_order": 0.59, "charge": -0.6, "hydrogen_bonds_accepted": 0, "angle_from_the_leaving_atom": 176}, {"atoms": "Ge2–F3", "group": "F", "length_ang": 1.927, "bond_order": 0.41, "charge": -0.6, "hydrogen_bonds_accepted": 2, "angle_from_the_leaving_atom": 87}, {"atoms": "Ge2–F5", "group": "F", "length_ang": 1.84, "bond_order": 0.52, "charge": -0.64, "hydrogen_bonds_accepted": 0, "angle_from_the_leaving_atom": 91}, {"atoms": "Ge2–F6", "group": "F", "length_ang": 1.785, "bond_order": 0.59, "charge": -0.59, "hydrogen_bonds_accepted": 0, "angle_from_the_leaving_atom": 79}, {"atoms": "Ge2–H10", "group": "H", "length_ang": 1.518, "bond_order": 0.86, "charge": -0.11, "angle_from_the_leaving_atom": 66}], "other_changing_bonds": [{"atoms": "O7–H19", "length_ang": 1.499, "bond_order": 0.21}, {"atoms": "O9–H19", "length_ang": 1.043, "bond_order": 0.62}]}, "intermediate 3", "saddle 3", "the products' complex"], "barrier_at_25_C_kJ_per_mol": {"ωB97M-V": 145.1, "PBE0-D3(BJ)": 149.5, "r²SCAN-D4": 127.9, "LC-ωPBE-D3(BJ)": 171.4, "ωB97M-V in C-PCM": 143.2}}, "other_minima": [{"point": "intermediate 4", "what": "an adduct", "molecules": "Ge₂H₆OF₂ + HF₂⁻ + 2 H₂O", "free_energy_at_25_C_kJ_per_mol": {"ωB97M-V": 32.0, "PBE0-D3(BJ)": 30.7, "r²SCAN-D4": 22.5, "LC-ωPBE-D3(BJ)": 37.0, "ωB97M-V in C-PCM": 17.6}, "energy_without_thermal_terms_by_ωB97M-V_kJ_per_mol": -41.5, "centre": "Ge2", "centre's_charge": 1.12, "centre's_neighbours": [{"atoms": "Ge2–Ge4", "group": "GeH₃, which leaves", "length_ang": 2.434, "bond_order": 0.94, "charge": 0.29}, {"atoms": "Ge2–F1", "group": "F", "length_ang": 1.867, "bond_order": 0.5, "charge": -0.66, "hydrogen_bonds_accepted": 0, "angle_from_the_leaving_atom": 99}, {"atoms": "Ge2–F3", "group": "F", "length_ang": 1.817, "bond_order": 0.57, "charge": -0.58, "hydrogen_bonds_accepted": 1, "angle_from_the_leaving_atom": 114}, {"atoms": "Ge2–O7", "group": "OH₂", "length_ang": 2.231, "bond_order": 0.29, "charge": -0.75, "hydrogen_bonds_accepted": 0, "angle_from_the_leaving_atom": 87}, {"atoms": "Ge2–H10", "group": "H", "length_ang": 1.531, "bond_order": 0.9, "charge": -0.1, "angle_from_the_leaving_atom": 133}]}], "net_reaction": {"about": "That bond's reaction with the neutral reagent, between separate molecules in the continuum with no explicit water, each at 1 mol/L but for water, which is pure. Against eight measured equilibria, ωB97M-V's net reactions are 28 kJ/mol (109%) too favourable for the four in which HF replaces a borate's OH, and 6 (47%) off on average for the rest. Against the NBS tables (Wagman et al., J. Phys. Chem. Ref. Data 11, Suppl. 2, 1982), ωB97M-V in SMD hydrates a lone HF 14 kJ/mol (43%) too weakly, and a water 4 kJ/mol (16%) too strongly, which by itself makes the side with HF too high.", "smiles": "F + [F][GeH]([F])[GeH3] >> [F][GeH]([F])[F] + [GeH4]", "free_energy_at_25_C_kJ_per_mol": {"ωB97M-V": -27.1, "PBE0-D3(BJ)": -16.2, "r²SCAN-D4": -31.0, "LC-ωPBE-D3(BJ)": -25.2, "CCSD(T)": -22.1, "ωB97M-V in C-PCM": -27.5}, "energy_without_thermal_terms_by_ωB97M-V_kJ_per_mol": -17.8}, "other_saddles_or_held_points": {"about": "These are the structures' own B3LYP-D4 energies, with no thermal terms, above the reactants' complex. None is on the paths above.", "list": [{"between": ["intermediate 4", "an adduct"], "is_a_saddle": true, "energy_kJ_per_mol": 45.7, "changing_bonds_ang": ["Ge–F 2.26", "F–H 1.28", "F–H 1.37", "O–H 1.10", "O–H 1.05"]}, {"between": ["intermediate 1", "an adduct"], "is_a_saddle": true, "energy_kJ_per_mol": 48.8, "changing_bonds_ang": ["Ge–O 2.87"]}, {"between": ["the products' complex", "an intermediate with the bond broken and a new group on the centre"], "is_a_saddle": true, "energy_kJ_per_mol": 134.6, "changing_bonds_ang": ["Ge–H 1.92", "F–H 1.33", "O–H 1.19", "O–H 1.07"]}, {"between": ["an intermediate with the bond broken and a new group on the centre", "an adduct"], "is_a_saddle": true, "energy_kJ_per_mol": 140.3, "changing_bonds_ang": ["Ge–Ge 3.50"]}, {"between": ["the products' complex", "intermediate 1"], "is_a_saddle": true, "energy_kJ_per_mol": 149.3, "changing_bonds_ang": ["Ge–Ge 3.38", "Ge–O 1.92", "Ge–H 2.31"]}]}, "starts_in_the_search": 7167, "series": ["Ge–GeH₃, with H or F on the centre, in which what changes is the number of F groups on the centre", "GeHF₂–GeH₃ with each etchant"], "structures_ang": {"the separate cluster": ["F 1.686 1.665 -0.081", "Ge -0.024 1.128 0.013", "F -0.552 1.630 -1.627", "Ge -0.096 -1.309 0.166", "H -0.685 2.150 0.949", "H 0.650 -1.853 -1.060", "H 0.596 -1.698 1.478", "H -1.575 -1.714 0.162"], "the reactants' complex": ["F 1.834 -0.952 -1.471", "Ge 1.107 0.579 -0.761", "F 1.821 1.673 -2.024", "Ge -1.266 0.406 -1.258", "F -0.842 -2.953 0.898", "F 0.181 -0.919 1.232", "O 0.302 2.869 0.408", "O -0.508 1.299 2.521", "O 0.575 -3.459 -1.439", "H 2.025 0.806 0.434", "H -1.541 -1.035 -1.711", "H -1.558 1.395 -2.401", "H -2.083 0.764 -0.014", "H -0.383 -2.006 1.067", "H -0.030 2.412 1.220", "H -0.482 3.284 0.015", "H -0.269 0.430 2.113", "H 0.059 1.377 3.302", "H 0.031 -3.373 -0.630", "H 1.028 -2.596 -1.501"], "held point 1": ["F -0.037 -2.327 -1.642", "Ge 0.396 -2.325 0.111", "F 1.288 -3.884 0.142", "Ge 1.998 -0.528 0.522", "F -1.182 1.617 -1.462", "F -2.050 -0.022 -0.113", "O 0.503 0.153 -2.999", "O -0.945 0.689 2.261", "O -0.391 3.063 0.745", "H -0.920 -2.652 0.827", "H 3.218 -0.856 -0.349", "H 2.342 -0.580 2.016", "H 1.347 0.796 0.125", "H -1.650 0.752 -0.767", "H -0.086 0.731 -2.463", "H 0.373 -0.730 -2.613", "H -1.395 0.348 1.455", "H -1.648 0.771 2.923", "H -0.535 2.340 1.391", "H -0.625 2.642 -0.109"], "intermediate 1": ["F -0.366 -0.724 2.697", "Ge -0.181 -1.606 0.983", "F -0.246 -2.360 -0.825", "Ge 1.929 -0.490 0.490", "F -0.352 2.887 -0.150", "F -1.746 -0.769 0.540", "O -1.455 1.127 -1.354", "O -0.144 2.001 2.535", "O 0.093 -0.574 -2.780", "H -0.496 -2.976 1.594", "H 2.825 -1.469 -0.290", "H 1.665 0.756 -0.368", "H 2.620 -0.084 1.803", "H -1.695 0.470 -0.663", "H -0.860 0.610 -1.962", "H -0.800 2.131 -0.694", "H -0.207 2.243 1.592", "H -0.236 1.024 2.563", "H -0.330 -0.892 -3.591", "H -0.019 -1.304 -2.123"], "saddle 1": ["F -3.597 -0.106 -0.542", "Ge -1.765 -0.418 -0.984", "F -1.240 -0.151 0.978", "Ge -1.267 1.949 -1.316", "F -2.219 -0.740 -2.815", "F 0.221 -0.813 -1.452", "O 2.661 -0.522 1.545", "O 0.785 1.192 1.808", "O 1.691 -2.146 0.039", "H -1.857 -1.914 -0.638", "H -1.527 2.400 -2.774", "H 0.205 2.290 -0.990", "H -2.151 2.831 -0.401", "H 1.136 -2.778 0.526", "H -0.023 0.696 1.482", "H 0.908 1.910 1.167", "H 2.853 -0.915 2.413", "H 1.060 -1.621 -0.577", "H 2.194 -1.339 0.844", "H 1.934 0.197 1.687"], "intermediate 2": ["F -2.152 2.975 -0.415", "Ge -1.259 1.727 0.738", "F -2.029 0.202 -0.350", "Ge 0.778 1.738 -0.617", "F -0.402 0.339 1.972", "F -0.565 3.152 1.835", "O 1.570 -1.166 1.442", "O -1.045 -1.771 -1.624", "O 0.938 -2.676 -0.418", "H -2.501 1.591 1.637", "H 2.045 1.678 0.270", "H 0.876 3.042 -1.447", "H 0.869 0.561 -1.614", "H 1.208 -2.019 0.388", "H -1.416 -0.973 -1.136", "H 0.690 -3.537 -0.038", "H 2.284 -0.579 1.146", "H -0.775 -1.443 -2.496", "H 0.091 -2.286 -0.931", "H 0.796 -0.556 1.658"], "saddle 2": ["F -1.224 0.902 3.575", "Ge -0.195 0.158 2.304", "F -0.632 -1.559 2.800", "Ge 1.362 -1.653 0.070", "F 0.144 1.888 1.546", "F -1.493 0.047 1.042", "O -0.532 1.484 -2.556", "O -1.860 -0.641 -1.582", "O 1.189 1.514 -0.730", "H 1.227 0.101 2.851", "H 0.266 -2.782 -0.118", "H 2.271 -2.403 1.130", "H 2.224 -2.010 -1.220", "H 1.293 0.520 -0.511", "H -1.694 -0.484 -0.628", "H 0.466 1.561 -1.498", "H -1.087 0.704 -2.274", "H -1.364 -1.449 -1.783", "H 0.764 1.850 0.121", "H -1.125 2.252 -2.538"], "intermediate 3": ["F -2.483 0.654 3.084", "Ge -1.490 0.108 1.714", "F -2.319 -1.533 1.791", "Ge 1.411 -2.296 -0.258", "F -0.862 1.879 1.573", "F -2.345 0.403 0.162", "O 1.436 2.312 0.289", "O -1.241 0.810 -2.314", "O 1.241 0.582 -1.611", "H -0.082 -0.447 1.837", "H 0.056 -3.096 -0.024", "H 1.947 -2.431 1.235", "H 2.237 -3.521 -0.854", "H 1.328 -0.386 -1.172", "H -1.524 0.101 -2.913", "H 0.273 0.661 -1.928", "H 0.611 2.183 0.816", "H -1.718 0.644 -1.474", "H 1.357 1.263 -0.850", "H 2.165 2.113 0.898"], "saddle 3": ["F -1.772 -2.875 0.538", "Ge -0.124 -2.396 -0.131", "F 0.454 -2.207 1.556", "Ge -2.027 1.556 -0.225", "F 1.658 -2.063 -0.665", "F 0.101 -4.062 -0.710", "O 0.719 1.673 -1.828", "O 0.799 0.559 2.069", "O 2.191 0.525 -0.250", "H -0.654 -1.247 -0.974", "H -3.118 0.419 -0.431", "H -1.784 1.259 1.328", "H -3.050 2.752 0.005", "H 1.417 1.162 -1.115", "H -0.081 0.898 1.813", "H 0.673 -0.408 2.111", "H -0.234 1.674 -1.356", "H 1.733 0.615 0.633", "H 2.110 -0.438 -0.458", "H 0.989 2.605 -1.910"], "the products' complex": ["F 0.597 2.856 0.368", "Ge 0.878 1.777 -1.130", "F 1.173 0.547 -2.542", "Ge -0.733 0.645 2.913", "F -1.350 -2.582 1.428", "F 2.155 0.911 -0.224", "O 1.421 -2.063 -1.989", "O -0.998 -1.656 -0.783", "O -0.767 1.056 -0.944", "H 1.256 2.951 -2.024", "H -1.858 0.892 1.892", "H -1.253 -0.286 4.024", "H -0.306 1.986 3.535", "H 0.471 -0.007 2.217", "H 1.414 -1.118 -2.268", "H 1.386 -2.572 -2.813", "H -0.143 -1.944 -1.194", "H -1.183 -2.179 0.514", "H -1.210 1.453 -0.175", "H -0.950 -0.666 -0.804"], "saddle 4": ["F -2.732 1.061 2.608", "Ge -1.570 -0.062 1.845", "F -1.229 1.259 0.485", "Ge 0.749 -2.160 0.151", "F -1.722 -1.278 3.218", "F -0.024 0.490 2.546", "O 1.231 2.303 0.156", "O -0.952 0.279 -2.029", "O 1.530 0.721 -1.800", "H -2.206 -0.959 0.800", "H -0.219 -2.274 -1.133", "H 1.292 -3.664 -0.002", "H 1.986 -1.566 -0.725", "H 1.843 -0.149 -1.431", "H -1.207 0.645 -1.151", "H 0.515 0.555 -1.998", "H 0.341 1.983 0.436", "H -0.962 -0.688 -1.891", "H 1.514 1.384 -0.995", "H 1.819 2.123 0.907"], "intermediate 4": ["F 0.536 3.462 -0.908", "Ge 0.332 1.610 -1.015", "F 0.128 1.526 0.788", "Ge -1.753 1.536 -2.269", "F -1.772 -1.613 0.477", "F -1.068 -1.916 2.631", "O 0.200 -0.615 -0.927", "O 1.138 -0.364 2.575", "O 2.374 -1.515 0.423", "H 1.788 1.323 -1.388", "H -2.776 0.725 -1.459", "H -1.474 0.846 -3.614", "H -2.254 2.971 -2.496", "H -1.425 -1.775 1.578", "H -0.571 -0.977 -0.410", "H 1.010 -1.000 -0.499", "H 0.811 0.372 2.022", "H 0.349 -0.944 2.682", "H 2.015 -1.174 1.283", "H 2.412 -2.478 0.527"]}, "run_times": ["search by a learned potential (OrbMol-v2) plus a model of solvation, 2 runs (12 to 20 atoms): 333 to 1,764 s each on 16 vCPUs (AMD EPYC).", "convergence of saddles, with the descents to their ends, by B3LYP-D4 in C-PCM water, in PySCF, 11 runs (20 atoms): 271 to 937 s each on 8 vCPUs (AMD EPYC).", "relaxation of the lowest candidates by B3LYP-D4 in C-PCM water, in PySCF, 6 runs (20 atoms): 218 to 541 s each on 8 vCPUs (AMD EPYC).", "vibrations by B3LYP-D4 in C-PCM water, in PySCF, 11 runs (20 atoms): 357 to 651 s each on 16 vCPUs (AMD EPYC, Intel Xeon).", "def2-TZVPD single points in PySCF, in four functionals in SMD water, and in ωB97M-V also in C-PCM and a vacuum, 21 runs (2 to 20 atoms): 11 to 896 s each on 4 vCPUs (AMD EPYC, Intel Xeon).", "search by a learned potential (OrbMol-v2) plus a model of solvation, 4 runs (2 to 8 atoms): 11 to 19 s each on 4 vCPUs (AMD EPYC).", "relaxation of the lowest candidates by B3LYP-D4 in C-PCM water, in PySCF, 5 runs (2 to 12 atoms): 12 to 105 s each on 4 vCPUs (AMD EPYC, Intel Xeon).", "vibrations by B3LYP-D4 in C-PCM water, in PySCF, 5 runs (2 to 12 atoms): 7 to 189 s each on 4 vCPUs (AMD EPYC)."]}